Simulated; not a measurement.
{"property": "binding energies and charge levels of a defect pair", "host": "bulk 2H-WSe₂", "formula": "WSe2", "space_group": "P6_3/mmc", "defect": "Mo on a site of W next to O on a site of Se", "symbol": "Mo_W–O_Se", "method": "The defects' values and the gaps are calculated by DFT, and not measured. The main ones are the hybrid HSE06's, with r²SCAN's beside them where those were obtained. The program is the DFT code, a plane-wave PAW code, at 420 eV, with one mean-value k-point in each supercell. In every functional the cell is held at the measured lattice, and the host's sites and the distances between them are r²SCAN's. At each charge r²SCAN relaxed many starts in the small cell (sites, bonds made or broken, spins and random moves), and the best of those in the main cell. HSE06 then relaxed the best few at the charges that might be stable, with further starts where a carrier might settle on one atom. Charged cells have Kumagai and Oba's correction (Phys. Rev. B 89, 195205), by our own code, with the static permittivity. Band edges are the perfect crystal's in the same functional, a hybrid's from a coarse mesh plus r²SCAN's change to a fine one, and they aren't shifted to the measured gap. As a check of the size, r²SCAN's lowest structures were relaxed again in the large cell. There is no spin–orbit coupling, dispersion term or vibrational energy. Each run's spin is collinear and fixed. Open shells with no net spin were tried only on dangling bonds in a covalent crystal, or where some moments had turned over by themselves. Holes on separate anions were mostly tried only with parallel spins, so their net spin is undecided.", "known_error": "Against 60 measured levels of pairs, most of them in Si and none a deep one in an oxide, this method's HSE06 missed by 0.09 eV on average and by at most 0.42, so close levels or spins may be in the wrong order, and 14 of the 60 came out metastable or at or beyond a band's edge. Against 18 measured binding energies HSE06 missed by 0.21 eV on average and by at most 0.74, nearly always binding too strongly. Other functionals' values weren't checked against measurements. Levels in wide-gap oxides and nitrides are probably less sure, since they move with the share of exact exchange. The large cell moved about 95% of r²SCAN's levels and bindings by 0.09 eV or less, though it tends to move a layered host's further. Searching 61 defects again, with three times the random moves, found a lower state in HSE06 for 5 of them, by 0.2 to 0.5 eV, and at 7 of 183 stable charges.", "definitions": "The two parts are nearest neighbours of their kinds of site, and an interstitial lies beside its partner or on an atom beside it. A binding energy is the separate parts' energy less the pair's, so it's positive where they attract. At a fixed charge the parts share it in the cheapest way that their counted states allow, which may leave a hole (h⁺) or an electron (e⁻) to the crystal. At a given Fermi level each has its own stable charge, and electrons come and go at that level. A neutral defect is the lowest of its neutral state and its charged ones with their carriers given to the crystal, at the band's edge or self-trapped. Each charge has the lowest sites, shape and spin that were found for it, so a level may join states on unlike sites. Levels are thermodynamic. Stable charges, structures and unlabelled values are HSE06's. A level at or just beyond an edge is of a localised state, and may lie inside the real gap, above all where HSE06's is too narrow. Another functional's values are for the same charges, from its own valence band, and may lie outside its own gap. They're left out where no such state was obtained in it, or its lowest isn't counted. A state isn't counted if a carrier has over 30% of its weight spread on the far half of the atoms, so shallow, hydrogen-like levels are missing, and such a donor or acceptor shows as charged across the gap. Nor is one in which the host breaks down at an extreme charge, by joining its anions with more holes than the parts bring or by further atoms leaving their sites, though most that have a milder charge's shape do count, as do most pairs with v_O at +2. Such states weren't searched in full. A state's energy is its cell's less the perfect cell's, with its electrons exchanged at the valence band's top and no reservoir for its atoms. Its nearest atoms are in Å from its middle. An atom's moment is the spin in its share of the cell, which can be a neighbour's dangling bond's. A small v is a vacancy.", "notes_with_values_in_HSE06_unless_they_name_another_method": [], "band_gap_eV": {"HSE06": 1.45, "r2SCAN": 1.1}, "binding_energies": {"at_fixed_charge": [{"reaction": "Mo_W(0) + O_Se(0) → Mo_W–O_Se(0)", "binding_eV": {"HSE06": -0.07, "r2SCAN": -0.06, "r2SCAN_in_the_large_cell": -0.06}}], "by_fermi_level_in_HSE06": [{"fermi_level": "the valence band's top", "reaction": "Mo_W(0) + O_Se(0) → Mo_W–O_Se(0)", "binding_eV": {"HSE06": -0.07}}, {"fermi_level": "mid-gap", "reaction": "Mo_W(0) + O_Se(0) → Mo_W–O_Se(0)", "binding_eV": {"HSE06": -0.07}}, {"fermi_level": "the conduction band's bottom", "reaction": "Mo_W(0) + O_Se(0) → Mo_W–O_Se(0)", "binding_eV": {"HSE06": -0.07}}], "between_neutral_defects_in_HSE06": {"binding_eV": {"HSE06": -0.07}, "with_their_carriers_in_the_crystal": []}}, "stable_charges_in_HSE06": [0], "charge_transition_levels": [], "parts_alone": {"Mo_W": {"stable_charges_in_HSE06": [0], "charge_transition_levels": []}, "O_Se": {"stable_charges_in_HSE06": [0], "charge_transition_levels": []}}, "states": [{"method": "HSE06", "charge": 0, "stable_for_fermi_levels_eV": [0.0, 1.45], "net_spin_μB": 0, "structure": "One O lies 0.69 Å from a 3-fold site of Se, with 2 W at 2.04 Å and 1 Mo at 2.09 Å. One Mo lies on a 6-fold site of W, with 1 O at 2.09 Å, 5 Se at 2.51 to 2.53 Å and 2 W at 3.08 Å. Those two atoms are 2.09 Å apart.", "energy_eV": {"HSE06": 10331.934}, "of_which_Kumagai_Oba_correction_eV": 0, "nearest_atoms": ["O 0.78 0.45 0.52", "Mo -0.78 -0.45 -0.52", "W 2.30 -0.44 -0.51", "W 0.77 2.22 -0.51", "Se -0.88 -2.38 -2.12", "Se -2.51 0.43 -2.12", "Se 0.76 0.44 -2.30", "Se -0.85 -2.33 1.17", "Se -2.44 0.43 1.17", "Se 3.96 0.43 1.18", "Se 2.36 3.22 1.18", "W -2.51 2.32 -0.47", "Se 2.36 -2.33 1.18", "W 0.75 -3.33 -0.47", "Se -0.84 3.21 1.18", "W -2.51 -3.33 -0.46", "W -4.14 -0.51 -0.45"]}], "search": {"charges_tried": [-2, -1, 0, 1, 2], "r2SCAN_relaxations_in_the_small_cell": 216, "r2SCAN_relaxations_in_the_main_cell": 5, "HSE06_relaxations": 1}, "host_crystal": {"lattice": "measured (Schutte et al., Journal of Solid State Chemistry, 1987, doi:10.1016/0022-4596(87)90057-0), with the atoms relaxed in r²SCAN", "primitive_cell_Å": ["3.2820 0.0000 0.0000", "-1.6410 2.8423 0.0000", "0.0000 0.0000 12.9600"], "atoms_Å": ["W 0.0000 1.8949 3.2400", "W 1.6410 0.9474 9.7200", "Se 0.0000 1.8949 8.0526", "Se 1.6410 0.9474 4.9074", "Se 1.6410 0.9474 1.5726", "Se 0.0000 1.8949 11.3874"], "static_permittivity_in_r2SCAN_xx_yy_zz": [14.7, 14.7, 6.8], "supercells": {"small": {"atoms": 72, "nearest_image_Å": 11.4}, "main": {"atoms": 120, "nearest_image_Å": 13.1, "matrix": [[0, -4, 0], [1, 0, 1], [-5, -3, 0]], "k_point": [0.23, 0.27, 0.25]}, "large": {"atoms": 240, "nearest_image_Å": 18.3}}}, "run_times": ["search of many r²SCAN relaxations, four at a time, in the small cell, 7 runs (72 atoms): 1,388 to 3,549 s each on 16 vCPUs (AMD EPYC).", "r²SCAN relaxation, in the main cell, 12 runs: 88 to 291 s each on 8 vCPUs (AMD EPYC).", "HSE06 band edges, in the primitive cell (6 atoms): 15 s on 32 vCPUs (AMD EPYC).", "r²SCAN band edges, in the primitive cell, 2 runs (6 atoms): 6 to 10 s each on 32 vCPUs (AMD EPYC).", "HSE06 relaxation, in the main cell, 2 runs: 8 to 9 s each on one H100.", "r²SCAN relaxation, in the large cell, 2 runs: 6 to 8 s each on one H100."]}